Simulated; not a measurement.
{"formula": "NiFe(BO3)2", "space_group": "R-3", "property": "magnetic ground state among collinear orders", "method": {"name": "r²SCAN+U (U = 2.4 eV on Ni and 2.5 eV on Fe)", "program": "dft", "known_error": "On oxides and halides with a U in our tests, it told rightly whether a magnet has a net moment or is an antiferromagnet in 158 of 184, missed measured ordered moments by 0.3 μB on average, and gave an order to 10 of 11 that really have none. Its competing phases and elements may have used one too. Put on one zero, their energies agreed within 0.13 meV per atom in nine of ten, but about one magnetic run in fifty ended in another state."}, "notes": ["The moments are spins alone, and a site's is that within a sphere whose radius is about 0.4 of its atom's shortest bond.", "The polarisation is averaged over about 0.1 eV."], "caution": "Some of these results are doubtful; see the notes after them.", "values": {"magnetic_order": "ferromagnetic", "kind_of_order_is_decided_in_this_method": true, "net_moment_μB_per_formula_unit": 6.0, "magnetisation_T": 0.8, "site_moments_μB": {"Ni": 1.52, "Fe": 3.93}, "spin_polarisation_at_fermi_level_percent": 100, "whole_band_gap_of_the_insulating_spin_eV": 2.43, "list_of_orders": [{"order": "parallel spins", "energy_meV_per_magnetic_atom": 0}, {"order": "spins opposed in 1/6 of the Fe–Ni pairs at 3.58 Å and 1/3 of the Ni–Ni pairs at 4.60 Å", "energy_meV_per_magnetic_atom": 25}, {"order": "spins opposed in 1/3 of the Fe–Ni pairs at 3.58 Å and 2/3 of the Ni–Ni pairs at 4.60 Å", "energy_meV_per_magnetic_atom": 49}, {"order": "Fe opposed to Ni (spins opposed in all of the Fe–Ni pairs at 3.58 Å and none of the Ni–Ni pairs at 4.60 Å)", "energy_meV_per_magnetic_atom": 153}]}, "structure": {"cell": {"a": 4.598, "c": 14.407}, "sites": [["Ni", "3a", 0, 0, 0], ["Fe", "3b", 0, 0, 0.5], ["B", "6c", 0, 0, 0.2499], ["O", "18f", 0.0031, 0.3001, 0.2495]], "relaxed_in": "r²SCAN+U (U = 2.4 eV on Ni and 2.5 eV on Fe)", "starting_structure": "a calculated one from the Open Quantum Materials Database"}, "ground_state": {"method": "r²SCAN+U", "program": "dft", "energy_above_hull_meV_per_atom": 51}, "notes_on_the_results": {"notes": ["By their coarse meshes of k-points, the list's energies can be several meV off.", "This is the lowest state found from eight collinear starts. The list's distances and energies, per Ni or Fe atom, are from rougher runs with fewer k-points, on the structure relaxed from parallel spins. With the two compared states relaxed and with the full k-points, the best other state (spins opposed in 1/3 of the Fe–Ni pairs at 3.58 Å and 2/3 of Ni–Ni at 4.60 Å) lies 7.9 meV per Ni or Fe atom higher. The list leaves out further states, from +53 up.", "The best other state, which lay at +49 meV per Ni or Fe atom in the rougher runs, has relaxed into a structure that differs from the ground state's by a strain of up to 2.3% and shifts of up to 0.08 Å. A start with parallel spins that is relaxed from there reaches no clearly lower form.", "The Fe ions lie on a symmetry axis and, by a rough count from the net moment, may have their d level partly filled, and no run started from a Jahn–Teller distortion that alternates from ion to ion. So r²SCAN+U could have missed a gap that needs such a distortion, or an order of the orbitals or charges.", "The electrons with a U may settle in several states, and this is the lowest that a search found in this cell.", "It is a half-metal, with its gap in the minority spin.", "The crystal comes out as a metal with its U, which suits insulators: a U favours moments, and an order of charges or orbitals that would open a gap can be missed."]}}